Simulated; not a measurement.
{"formula": "BaZrF6", "space_group": "Cmme", "property": "band gap under pressure", "method": {"name": "r²SCAN, from cells of slightly less and more volume with the shape and atoms relaxed, at 0 K", "program": "dft", "known_error": "In our tests of r²SCAN on nine mostly stiff crystals without moments, the gap's dE/d ln V was on average 1.0 eV from the measured one and its dE/dP 7 meV per GPa, though a soft crystal's error per GPa can be many times that."}, "notes": ["The remaining notes are on the crystal's structure and ground state.", "A real form can lie above another if it is made at high pressure or temperature. DFT can also misrank two forms, as r²SCAN puts rutile above anatase, and hcp Co above bcc.", "The gap of a halide in r²SCAN is typically 25 to 35% too narrow, by our tests."], "caution": "Some of these results are doubtful; see the notes after them.", "values": {"gap_slope_with_pressure_meV_per_GPa": null, "gap_slope_with_log_volume_eV": null, "least_direct_gap_slope_with_log_volume_eV": null, "hydrostatic_bulk_modulus_GPa": 60.0}, "structure": {"cell": {"a": 7.626, "b": 11.514, "c": 5.464}, "sites": [["Ba", "4g", 0, 0.25, 0.4377], ["Zr", "4a", 0.25, 0, 0], ["F", "8m", 0, 0.0658, 0.1586], ["F", "16o", 0.1924, 0.1265, 0.7518]], "relaxed_in": "r²SCAN", "starting_structure": "a measured one from the Crystallography Open Database"}, "ground_state": {"method": "r²SCAN", "program": "dft", "energy_above_hull_meV_per_atom": 9, "band_gap_eV": 7.19, "magnetic_order": "none"}, "notes_on_the_results": {"notes": ["With 2% less and more volume (steps of 0.02 in ln V), and the shape and atoms relaxed, the pressure changes by +1.08 and −1.32 GPa, which is a bulk modulus of 60.0 GPa. Each 1% of volume changes a by 0.33%, b by −0.29% and c by 0.96%.", "The r²SCAN gap changes by −36 meV when squeezed and by +4 meV when stretched. Those make no single slope. The squeezed side alone gives a dE/d ln V of 1.80 eV and the stretched side 0.22, and neither counts as a result.", "The least direct gap changes by −30 meV when squeezed and by −2 meV when stretched. Those make no single slope. The squeezed side alone gives a dE/d ln V of 1.51 eV and the stretched side −0.10, and neither counts as a result.", "Its elastic constants give a hydrostatic bulk modulus of 54.5 GPa instead, so the modulus and any slopes are rough.", "The remaining notes are on the crystal's structure and ground state.", "The crystal lies 9 meV per atom above another structure of this formula, a measured one (COD 2106543) in space group P2_1/c."]}, "run_times": {"this_property": ["r²SCAN relaxation in a fixed cell, 8 runs (16 atoms, 192 k-points): from 9 s (1 step) to 17 s (5 steps) on 16 vCPUs (AMD EPYC), summing to 1.7 min.", "r²SCAN single point with band energies, 3 runs (16 atoms): from 15 s (48 k-points, bands at 39 k-points) to 16 s (48 k-points, bands at 36 k-points) on 4 vCPUs (AMD EPYC), summing to 46 s.", "Together these used 31 vCPU-minutes."]}}